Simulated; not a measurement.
{"formula": "MnSbSe2Cl", "space_group": "C2/m", "property": "magnetic ordering temperature, exchange couplings and magnons", "method": {"name": "r²SCAN+rVV10 fit to collinear orders' energies, with a classical Monte Carlo", "program": "The DFT code and UppASD 6.0.2", "known_error": "On insulators in our tests, it came within a quarter of the measured ordering temperature for 8 of 17, and was mostly too high."}, "notes": ["The couplings are from the energies of collinear orders, with the relaxed crystal held. 12 runs were made, in cells of up to 20 atoms. The k-meshes have 20 to 40 points.", "The Curie–Weiss temperature is much rougher than an ordering temperature, and can have the wrong sign where couplings compete.", "With the same couplings, quantum spins S would have mean-field and Curie–Weiss temperatures (S + 1)/S times as large as these classical ones.", "For Cr, Mn, Fe and Ni, r²SCAN's couplings are about 1.2 to 2.2 times too strong (judging by Alaei et al., arXiv:2504.15764). Classical spins order too low, which partly hides that in the temperature.", "An element's sites are numbered as they come in the structure.", "The values leave out spin–orbit coupling.", "The remaining notes are on the crystal's structure and ground state.", "Without a U, the gap in r²SCAN+rVV10 of a compound with moments on an open d shell can be several times too narrow.", "r²SCAN+rVV10 can choose the wrong magnetic order, or give one to a crystal that really has none."], "caution": "Some of these results are doubtful; see the notes after them.", "structure": {"cell": {"a": 12.938, "b": 3.887, "c": 9.795, "beta": 92.41}, "sites": [["Mn", "2a", 0, 0, 0], ["Mn", "2c", 0, 0, 0.5], ["Sb", "4i", 0.2819, 0, 0.3032], ["Se", "4i", 0.0787, 0, 0.7501], ["Se", "4i", 0.3632, 0, 0.5533], ["Cl", "4i", 0.3807, 0, 0.9278]], "relaxed_in": "r²SCAN+rVV10", "starting_structure": "a calculated one, made by putting other elements into a structure from the Materials Project or the Crystallography Open Database and relaxing it with the learned potential PET-OMat"}, "values": {"neel_temperature_K": null}, "ground_state": {"method": "r²SCAN+rVV10", "program": "dft", "energy_above_hull_meV_per_atom": 10, "magnetic_order": "antiferromagnetic"}, "notes_on_the_results": {"notes": ["The fit is too poor for any of the figures below to be given as a value. Such a misfit comes from couplings of more than two spins, from orbitals that are filled differently in different orders, or from longer couplings than could be fitted.", "They are fitted to E = −Σ J e·e over pairs of unit vectors, so a positive J favours parallel spins. There are 6 couplings, out to 6.8 Å, which take in those of longer bonds. Of the couplings, 4 are too small to tell from none, and taken as none. The model lacks a coupling between spins two steps apart along a row of neighbours, at 7.8 Å, which no order in a merely doubled cell can show. The fit misses the energies by 3.0 meV per spin, where those energies span 27 meV per spin. The spins are Mn1 5.0 and Mn2 5.0 μB, by the orders' net moments.", "The chief couplings in meV, each with the first atom's number of such neighbours and how their spins lie: Mn1–Mn2 −7.76 (2 at 4.90 Å, opposed); Mn2–Mn2 −5.97 (4 at 6.75 Å, opposed).", "All of one atom's couplings add up to: Mn1 +15.5, Mn2 +39.4 meV. In such a sum each counts as positive where it favours this order. In the model, parallel spins lie 27 meV per spin above this order, with the structure held.", "In the model this order is stable against every small turn, so no spiral, canting or other order lies lower.", "In a classical Monte Carlo (UppASD) it orders at 78 K, against 122 K in mean field. The Curie–Weiss temperature is −106 K for these classical spins.", "Magnons, by UppASD's linear spin-wave theory without anisotropy: their band is 16 meV wide, and long waves travel at 5.3 km/s in the fastest direction and 1.6 in the slowest."]}, "run_times": {"this_property": ["r²SCAN+rVV10 single point, 10 runs (20 atoms, spin-polarised): from 7 s (20 k-points) to 23 s (24 k-points) on 16 vCPUs, summing to 2.2 min.", "r²SCAN+rVV10 single point, 2 runs (10 atoms, 40 k-points, spin-polarised): 16 to 18 s each on 4 vCPUs (Intel Xeon).", "UppASD, classical Heisenberg Monte Carlo temperature scan with the model's ground state and spin waves (4 spins and 8 couplings per cell, supercells of some thousands of spins): 21 s on 16 vCPUs (AMD EPYC).", "Together these used 43 vCPU-minutes."]}}